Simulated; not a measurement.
{"formula": "SnO2", "space_group": "P4_2/mnm", "property": "relaxed structure and ground state", "method": {"name": "r²SCAN0", "program": "dft", "in_general": "The crystal is relaxed with density functional theory in a plane-wave PAW code, using r²SCAN0, a hybrid of r²SCAN with a quarter of exact exchange, with spin. DFT starts from a learned potential's guess (PET-MAD or PET-OMat) where that lies near the starting structure, and from the starting structure too where the guess goes far. A few collinear magnetic orders are tried wherever a moment survives, and the relaxation keeps the starting symmetry unless such an order lowers it. All this is at 0 K, for perfectly ordered crystals, without zero-point energy, spin–orbit coupling, a Hubbard U or long-range dispersion forces. Here r²SCAN relaxes each crystal first and searches its magnetic orders. r²SCAN0 then relaxes it again on a coarser k-mesh, and its energy is corrected to the usual mesh by the change that r²SCAN shows between the two. In HSE06, where we tested it, that leaves an error of about 2 meV per atom in an insulator, and up to 20 in a metal. Where both functionals give a crystal no moments and a gap of over 0.15 eV, and r²SCAN shows that the coarser mesh displaces its structure, that is corrected in the same way."}, "structure": {"cell": {"a": 4.72, "c": 3.172}, "sites": [["Sn", "2a", 0, 0, 0], ["O", "4f", 0.3058, 0.3058, 0]], "relaxed_in": "r²SCAN0", "starting_structure": "a measured one from the Crystallography Open Database", "before_relaxation": {"space_group": "P4_2/mnm", "cell": {"a": 4.737, "c": 3.186}, "sites": [["Sn", "2a", 0, 0, 0], ["O", "4f", 0.3056, 0.3056, 0]]}}, "values": {"volume_Å3_per_atom": 11.78, "density_g_per_cm3": 7.08, "formation_energy_eV_per_atom": -1.859, "band_gap_eV": 4.37, "least_direct_gap_eV": 4.37, "magnetic_order": "none"}, "measured": ["Measured at an unlisted temperature: a = 4.737 Å and c = 3.186 Å (Bolzan et al., Acta Crystallographica B, 1997; COD 2101853). The relaxed volume is 1.1% smaller. In the measured cell, the relaxed fractional coordinates put every atom within 0.01 Å of its measured place."], "notes_on_the_results": {"notes": ["Relaxed SnO₂: space group P4_2/mnm, 6 atoms in the primitive cell, 11.78 Å³ per atom, 7.08 g/cm³", "Neighbours: Sn has 6 O (2 at 2.04 and 4 at 2.05 Å) [SnO₆ octahedron, angles 79 to 101°]. O has 3 Sn (1 at 2.04 and 2 at 2.05 Å). The shortest Sn–Sn distance is 3.17 Å.", "Formation energy: −1.859 eV per atom, from grey Sn (space group Fd-3m) and O₂ molecules.", "Magnetism: no moments.", "r²SCAN had relaxed the crystal to 12.09 Å³ per atom.", "Band gap (r²SCAN0): 4.37 eV, direct, at Γ. On this structure r²SCAN's gap is 2.08 eV, and direct."]}, "run_times": {"this_calculation": ["r²SCAN single point, 4 runs (6 atoms): from 2 s (64 k-points) to 7 s (175 k-points, spin-polarised) on 4 vCPUs (Intel Xeon), summing to 17 s.", "r²SCAN relaxation (6 atoms, 175 k-points, 4 steps): 6 s on 4 vCPUs (Intel Xeon).", "r²SCAN0 relaxation (6 atoms, 64 k-points, 4 steps): 19 s on 16 vCPUs (Intel Xeon).", "r²SCAN single point with band energies, 2 runs (6 atoms, 175 k-points): 4 s (bands at 93 k-points) and 8 s (bands at 3 k-points) on 4 vCPUs (Intel Xeon).", "r²SCAN0 single point (6 atoms, 175 k-points): 9 s on 16 vCPUs (Intel Xeon).", "Together these used 9.8 vCPU-minutes."]}}